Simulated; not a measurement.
{"series": "V adatoms on bare faces of compounds and semiconductors", "what_changes": "the substrate", "about": "These values are gathered from the members' own records, and the series may have further members that aren't given here. A pair of members is compared in the methods that have both. The methods disagree on it if two put it in opposite orders, each by more than any stated margin, and it's otherwise too close to tell if one is within that margin. Signs are counted likewise. A percentage is null where the mean size is within the margin. Agreement between methods doesn't show that they're right.", "quantities": [{"quantity": "barrier for hopping, in the easiest direction, in eV", "methods_and_checks": ["Plane-wave PAW in the DFT code. Sites and paths were searched on a learned potential that was corrected to each member's first method, and were converged in every semilocal one, while any hybrid's values are single points. A barrier for hopping is the highest saddle on the lowest route that was found from the adatom's lowest site to a copy of it, less that site's energy. On flat faces, mostly of metals, r²SCAN+rVV10's barriers have a median error of 26% against 87 measurements, which misses our mark of 20%. Only 9 of them weren't on metals."], "members": [{"member": "bare AlN(10-10)", "note": "Its own record lists a doubt.", "r²SCAN+rVV10": 0.642, "rev-vdW-DF2": 0.698, "PBEsol": 0.854, "HSE06": 0.415}, {"member": "bare CoSi₂(111), ending in a Si–Co–Si trilayer", "r²SCAN+rVV10": 1.743, "rev-vdW-DF2": 1.858, "RPBE": 1.823}, {"member": "bare GaAs(110)", "note": "Its own record lists a doubt.", "r²SCAN+rVV10": 0.851, "rev-vdW-DF2": 0.918, "PBEsol": 1.031, "HSE06": 0.727}, {"member": "bare GaN(10-10)", "note": "Its own record lists a doubt, and the adatom is only metastable on the surface. A rearranged structure has an adsorption energy of -4.89 eV in r²SCAN+rVV10.", "r²SCAN+rVV10": 0.58, "rev-vdW-DF2": 0.809, "PBEsol": 0.883, "HSE06": 0.359}, {"member": "bare MgO(100)", "note": "Its own record lists a doubt.", "r²SCAN+rVV10": 0.397, "rev-vdW-DF2": 0.459, "PBEsol": 0.516, "HSE06": 0.451}, {"member": "bare NiAl(110)", "r²SCAN+rVV10": 0.325, "rev-vdW-DF2": 0.364, "RPBE": 0.308}, {"member": "bare NiSi(010), in the setting Pnma, whose b is the shortest axis", "note": "Its own record lists a doubt, and the adatom is only metastable on the surface. A rearranged structure has an adsorption energy of -5.16 eV in r²SCAN+rVV10.", "r²SCAN+rVV10": 1.354, "rev-vdW-DF2": 1.438, "RPBE": 1.308}, {"member": "bare RuAl(110)", "note": "Its own record lists a doubt.", "rev-vdW-DF2": 1.272, "r²SCAN+rVV10": 0.997, "RPBE": 1.078}, {"member": "bare Si(100), with buckled dimers (p(2×2))", "note": "Its own record lists a doubt, and the adatom is only metastable on the surface. A rearranged structure has an adsorption energy of -4.86 eV in r²SCAN+rVV10.", "r²SCAN+rVV10": 1.023, "rev-vdW-DF2": 1.404, "PBEsol": 1.753, "HSE06": 0.528}, {"member": "bare TaC(100)", "r²SCAN+rVV10": 0.271, "rev-vdW-DF2": 0.197, "RPBE": 0.254}, {"member": "bare TiC(100)", "note": "Its own record lists a doubt.", "r²SCAN+rVV10": 0.16, "rev-vdW-DF2": 0.492, "RPBE": 0.394}, {"member": "bare TiN(100)", "note": "Its own record lists a doubt.", "r²SCAN+rVV10": 0.403, "rev-vdW-DF2": 0.348, "RPBE": 0.398}, {"member": "bare TiN(111), ending in Ti", "note": "Its own record lists a doubt.", "rev-vdW-DF2": 0.137, "r²SCAN+rVV10": 0.13, "RPBE": 0.127}, {"member": "bare WC(0001), ending in W", "note": "Its own record lists a doubt.", "r²SCAN+rVV10": 0.15, "rev-vdW-DF2": 0.264, "RPBE": 0.199}, {"member": "bare ZrN(100)", "note": "Its own record lists a doubt.", "r²SCAN+rVV10": 1.127, "rev-vdW-DF2": 1.081, "RPBE": 1.113}, {"member": "bare monoclinic ZrO₂(-111)", "note": "Its own record lists a doubt.", "r²SCAN+rVV10": 1.124, "HSE06": 1.204}, {"member": "bare wurtzite ZnO(10-10)", "note": "Its own record lists a doubt, and the adatom is only metastable on the surface. A rearranged structure has an adsorption energy of -4.22 eV in r²SCAN+rVV10.", "r²SCAN+rVV10": 0.628, "rev-vdW-DF2": 0.692, "PBEsol": 0.771, "HSE06": 0.514}, {"member": "bare α-quartz SiO₂(0001), closed by siloxane bridges", "note": "Its own record lists a doubt.", "PBEsol": 0.252}, {"member": "bare β-Mo₂N(001)", "note": "Its own record lists a doubt.", "rev-vdW-DF2": 0.635, "r²SCAN+rVV10": 0.502, "RPBE": 0.575}, {"member": "bare θ-TaN(0001), ending in Ta", "note": "Its own record lists a doubt.", "rev-vdW-DF2": 0.125, "r²SCAN+rVV10": 0.139, "RPBE": 0.124}], "agreement": {"margin": 0.02, "all methods": {"on_each_member's_sign": {"agree": 19, "disagree": 0}, "on_each_pair's_order": {"agree": 139, "disagree": 13, "too_close_to_tell": 7}}, "rev-vdW-DF2 against r²SCAN+rVV10": {"on_each_member's_sign": {"agree": 18, "disagree": 0}, "on_each_pair's_order": {"agree": 137, "disagree": 9, "too_close_to_tell": 7}, "mean_difference": 0.0983, "mean_absolute_difference_as_percent_of_the_mean_size": 18.8, "mean_absolute_difference_in_changes_between_members_as_percent_of_their_mean_size": 28.0}, "RPBE against r²SCAN+rVV10": {"on_each_member's_sign": {"agree": 12, "disagree": 0}, "on_each_pair's_order": {"agree": 59, "disagree": 2, "too_close_to_tell": 5}, "mean_difference": 0.0333, "mean_absolute_difference_as_percent_of_the_mean_size": 8.7, "mean_absolute_difference_in_changes_between_members_as_percent_of_their_mean_size": 13.0}, "PBEsol against r²SCAN+rVV10": {"on_each_member's_sign": {"agree": 6, "disagree": 0}, "on_each_pair's_order": {"agree": 12, "disagree": 2, "too_close_to_tell": 1}, "mean_difference": 0.281, "mean_absolute_difference_as_percent_of_the_mean_size": 40.9, "mean_absolute_difference_in_changes_between_members_as_percent_of_their_mean_size": 90.1}, "HSE06 against r²SCAN+rVV10": {"on_each_member's_sign": {"agree": 7, "disagree": 0}, "on_each_pair's_order": {"agree": 16, "disagree": 3, "too_close_to_tell": 2}, "mean_difference": -0.15, "mean_absolute_difference_as_percent_of_the_mean_size": 25.1, "mean_absolute_difference_in_changes_between_members_as_percent_of_their_mean_size": 72.8}}}, {"quantity": "barrier for hopping, in any other direction, in eV", "methods_and_checks": ["Plane-wave PAW in the DFT code. Sites and paths were searched on a learned potential that was corrected to each member's first method, and were converged in every semilocal one, while any hybrid's values are single points. A barrier for hopping is the highest saddle on the lowest route that was found from the adatom's lowest site to a copy of it, less that site's energy. On flat faces, mostly of metals, r²SCAN+rVV10's barriers have a median error of 26% against 87 measurements, which misses our mark of 20%. Only 9 of them weren't on metals."], "members": [{"member": "bare AlN(10-10)", "note": "Its own record lists a doubt.", "r²SCAN+rVV10": 1.827, "rev-vdW-DF2": 2.099, "PBEsol": 2.286, "HSE06": 1.726}, {"member": "bare GaAs(110)", "note": "Its own record lists a doubt.", "r²SCAN+rVV10": 1.338, "rev-vdW-DF2": 0.996, "PBEsol": 1.198, "HSE06": 1.338}, {"member": "bare GaN(10-10)", "note": "Its own record lists a doubt, and the adatom is only metastable on the surface. A rearranged structure has an adsorption energy of -4.89 eV in r²SCAN+rVV10.", "r²SCAN+rVV10": 2.051, "rev-vdW-DF2": 2.488, "PBEsol": 2.546, "HSE06": 1.867}, {"member": "bare NiAl(110)", "r²SCAN+rVV10": 0.54, "rev-vdW-DF2": 0.508, "RPBE": 0.416}, {"member": "bare NiSi(010), in the setting Pnma, whose b is the shortest axis", "note": "Its own record lists a doubt, and the adatom is only metastable on the surface. A rearranged structure has an adsorption energy of -5.16 eV in r²SCAN+rVV10.", "r²SCAN+rVV10": 1.881, "rev-vdW-DF2": 1.968, "RPBE": 1.909}, {"member": "bare RuAl(110)", "note": "Its own record lists a doubt.", "rev-vdW-DF2": 1.322, "r²SCAN+rVV10": 0.997, "RPBE": 1.094}, {"member": "bare monoclinic ZrO₂(-111)", "note": "Its own record lists a doubt.", "r²SCAN+rVV10": 1.143, "HSE06": 1.248}, {"member": "bare wurtzite ZnO(10-10)", "note": "Its own record lists a doubt, and the adatom is only metastable on the surface. A rearranged structure has an adsorption energy of -4.22 eV in r²SCAN+rVV10.", "r²SCAN+rVV10": 1.613, "rev-vdW-DF2": 1.74, "PBEsol": 1.578, "HSE06": 2.025}, {"member": "bare α-quartz SiO₂(0001), closed by siloxane bridges", "note": "Its own record lists a doubt.", "PBEsol": 0.264}], "agreement": {"margin": 0.02, "all methods": {"on_each_member's_sign": {"agree": 8, "disagree": 0}, "on_each_pair's_order": {"agree": 21, "disagree": 4}}, "rev-vdW-DF2 against r²SCAN+rVV10": {"on_each_member's_sign": {"agree": 7, "disagree": 0}, "on_each_pair's_order": {"agree": 19, "disagree": 2}, "mean_difference": 0.125, "mean_absolute_difference_as_percent_of_the_mean_size": 15.8, "mean_absolute_difference_in_changes_between_members_as_percent_of_their_mean_size": 47.7}, "PBEsol against r²SCAN+rVV10": {"on_each_member's_sign": {"agree": 4, "disagree": 0}, "on_each_pair's_order": {"agree": 6, "disagree": 0}, "mean_difference": 0.195, "mean_absolute_difference_as_percent_of_the_mean_size": 16.5, "mean_absolute_difference_in_changes_between_members_as_percent_of_their_mean_size": 102.0}, "HSE06 against r²SCAN+rVV10": {"on_each_member's_sign": {"agree": 5, "disagree": 0}, "on_each_pair's_order": {"agree": 8, "disagree": 2}, "mean_difference": 0.0464, "mean_absolute_difference_as_percent_of_the_mean_size": 10.1, "mean_absolute_difference_in_changes_between_members_as_percent_of_their_mean_size": 60.7}, "RPBE against r²SCAN+rVV10": {"on_each_member's_sign": {"agree": 3, "disagree": 0}, "on_each_pair's_order": {"agree": 3, "disagree": 0}, "mean_difference": 0.000333, "mean_absolute_difference_as_percent_of_the_mean_size": 7.3, "mean_absolute_difference_in_changes_between_members_as_percent_of_their_mean_size": 16.5}}}, {"quantity": "adsorption energy, in eV", "methods_and_checks": ["Plane-wave PAW in the DFT code. Sites and paths were searched on a learned potential that was corrected to each member's first method, and were converged in every semilocal one, while any hybrid's values are single points. An adsorption energy is from the clean slab and the free atom, and is negative where the atom binds. Against 26 measured adsorption energies of metal atoms, nearly all on metals, r²SCAN+rVV10's median error is 26% (0.53 eV; always guessing the measured median gives 15%), and it binds too strongly in 21. That misses our mark of 10%."], "members": [{"member": "bare AlN(10-10)", "note": "Its own record lists a doubt.", "r²SCAN+rVV10": -3.21, "rev-vdW-DF2": -3.387, "PBEsol": -3.604, "HSE06+D3(BJ)": -3.082}, {"member": "bare CoSi₂(111), ending in a Si–Co–Si trilayer", "r²SCAN+rVV10": -5.714, "rev-vdW-DF2": -5.929, "RPBE": -5.344}, {"member": "bare GaAs(110)", "note": "Its own record lists a doubt.", "r²SCAN+rVV10": -3.481, "rev-vdW-DF2": -3.643, "PBEsol": -4.029, "HSE06+D3(BJ)": -3.314}, {"member": "bare GaN(10-10)", "note": "Its own record lists a doubt, and the adatom is only metastable on the surface. A rearranged structure has an adsorption energy of -4.89 eV in r²SCAN+rVV10.", "r²SCAN+rVV10": -3.54, "rev-vdW-DF2": -3.893, "PBEsol": -3.938, "HSE06+D3(BJ)": -3.233}, {"member": "bare Ge(100), with buckled dimers (p(2×2))", "note": "Its own record lists a doubt, and the adatom is only metastable on the surface. A rearranged structure has an adsorption energy of -4.60 eV in r²SCAN+rVV10.", "r²SCAN+rVV10": -4.043, "rev-vdW-DF2": -4.511, "PBEsol": -4.921, "HSE06+D3(BJ)": -3.213}, {"member": "bare InAs(110)", "note": "Its own record lists a doubt, and the adatom is only metastable on the surface. A rearranged structure has an adsorption energy of -3.53 eV in r²SCAN+rVV10.", "r²SCAN+rVV10": -3.067, "rev-vdW-DF2": -3.185, "PBEsol": -3.474, "HSE06+D3(BJ)": -2.876}, {"member": "bare InP(110)", "note": "Its own record lists a doubt, and the adatom is only metastable on the surface. A rearranged structure has an adsorption energy of -3.90 eV in r²SCAN+rVV10.", "r²SCAN+rVV10": -3.26, "rev-vdW-DF2": -3.488, "PBEsol": -3.768, "HSE06+D3(BJ)": -3.056}, {"member": "bare MgO(100)", "note": "Its own record lists a doubt.", "r²SCAN+rVV10": -1.207, "rev-vdW-DF2": -1.32, "PBEsol": -1.403, "HSE06+D3(BJ)": -1.318}, {"member": "bare NiAl(110)", "r²SCAN+rVV10": -3.356, "rev-vdW-DF2": -3.474, "RPBE": -2.971}, {"member": "bare NiSi(010), in the setting Pnma, whose b is the shortest axis", "note": "Its own record lists a doubt, and the adatom is only metastable on the surface. A rearranged structure has an adsorption energy of -5.16 eV in r²SCAN+rVV10.", "r²SCAN+rVV10": -4.986, "rev-vdW-DF2": -5.228, "RPBE": -4.667}, {"member": "bare RuAl(110)", "note": "Its own record lists a doubt.", "rev-vdW-DF2": -5.295, "r²SCAN+rVV10": -4.707, "RPBE": -4.496}, {"member": "bare Si(100), with buckled dimers (p(2×2))", "note": "Its own record lists a doubt, and the adatom is only metastable on the surface. A rearranged structure has an adsorption energy of -4.86 eV in r²SCAN+rVV10.", "r²SCAN+rVV10": -4.315, "rev-vdW-DF2": -4.758, "PBEsol": -5.376, "HSE06+D3(BJ)": -3.461}, {"member": "bare TaC(100)", "r²SCAN+rVV10": -2.941, "rev-vdW-DF2": -3.426, "RPBE": -2.765}, {"member": "bare TiC(100)", "note": "Its own record lists a doubt.", "r²SCAN+rVV10": -2.922, "rev-vdW-DF2": -3.652, "RPBE": -2.891}, {"member": "bare TiN(100)", "note": "Its own record lists a doubt.", "r²SCAN+rVV10": -2.283, "rev-vdW-DF2": -2.771, "RPBE": -2.008}, {"member": "bare TiN(111), ending in Ti", "note": "Its own record lists a doubt.", "rev-vdW-DF2": -4.486, "r²SCAN+rVV10": -4.226, "RPBE": -3.98}, {"member": "bare WC(0001), ending in W", "note": "Its own record lists a doubt.", "r²SCAN+rVV10": -4.018, "rev-vdW-DF2": -4.377, "RPBE": -3.671}, {"member": "bare ZrN(100)", "note": "Its own record lists a doubt.", "r²SCAN+rVV10": -2.792, "rev-vdW-DF2": -3.139, "RPBE": -2.447}, {"member": "bare anatase TiO₂(101)", "note": "Its own record lists a doubt, and the adatom is only metastable on the surface. A rearranged structure has an adsorption energy of -5.23 eV in r²SCAN+rVV10.", "r²SCAN+rVV10": -4.569, "rev-vdW-DF2": -4.75, "PBEsol": -5.207, "HSE06+D3(BJ)": -3.834}, {"member": "bare monoclinic ZrO₂(-111)", "note": "Its own record lists a doubt.", "r²SCAN+rVV10": -2.601, "rev-vdW-DF2": -2.833, "PBEsol": -3.089, "HSE06+D3(BJ)": -2.515}, {"member": "bare tetragonal W₂N(001), of the β-Mo₂N type", "note": "Its own record lists a doubt, and the adatom is only metastable on the surface. A rearranged structure has an adsorption energy of -5.66 eV in rev-vdW-DF2.", "rev-vdW-DF2": -4.421, "r²SCAN+rVV10": -3.838, "RPBE": -3.544}, {"member": "bare wurtzite ZnO(10-10)", "note": "Its own record lists a doubt, and the adatom is only metastable on the surface. A rearranged structure has an adsorption energy of -4.22 eV in r²SCAN+rVV10.", "r²SCAN+rVV10": -3.507, "rev-vdW-DF2": -3.781, "PBEsol": -3.812, "HSE06+D3(BJ)": -3.276}, {"member": "bare α-Al₂O₃(0001)", "note": "Its own record lists a doubt.", "r²SCAN+rVV10": -3.097, "rev-vdW-DF2": -2.818, "PBEsol": -2.883, "HSE06+D3(BJ)": -2.93}, {"member": "bare α-quartz SiO₂(0001), closed by siloxane bridges", "note": "Its own record lists a doubt.", "r²SCAN+rVV10": -0.377, "rev-vdW-DF2": -0.413, "PBEsol": -0.339, "HSE06+D3(BJ)": -0.38}, {"member": "bare β-Mo₂N(001)", "note": "Its own record lists a doubt.", "rev-vdW-DF2": -4.207, "r²SCAN+rVV10": -3.409, "RPBE": -3.243}, {"member": "bare β-Si₃N₄(0001)", "note": "Its own record lists a doubt, and the adatom is only metastable on the surface. A rearranged structure has an adsorption energy of -6.66 eV in r²SCAN+rVV10.", "r²SCAN+rVV10": -6.063, "rev-vdW-DF2": -6.12, "PBEsol": -6.498, "HSE06+D3(BJ)": -5.903}, {"member": "bare θ-TaN(0001), ending in Ta", "note": "Its own record lists a doubt.", "rev-vdW-DF2": -4.893, "r²SCAN+rVV10": -4.814, "RPBE": -4.442}], "agreement": {"margin": 0.02, "all methods": {"on_each_member's_sign": {"agree": 27, "disagree": 0}, "on_each_pair's_order": {"agree": 322, "disagree": 25, "too_close_to_tell": 4}}, "rev-vdW-DF2 against r²SCAN+rVV10": {"on_each_member's_sign": {"agree": 27, "disagree": 0}, "on_each_pair's_order": {"agree": 329, "disagree": 17, "too_close_to_tell": 5}, "mean_difference": -0.291, "mean_absolute_difference_as_percent_of_the_mean_size": 8.7, "mean_absolute_difference_in_changes_between_members_as_percent_of_their_mean_size": 19.3}, "PBEsol against r²SCAN+rVV10": {"on_each_member's_sign": {"agree": 14, "disagree": 0}, "on_each_pair's_order": {"agree": 86, "disagree": 5}, "mean_difference": -0.429, "mean_absolute_difference_as_percent_of_the_mean_size": 14.0, "mean_absolute_difference_in_changes_between_members_as_percent_of_their_mean_size": 24.3}, "HSE06+D3(BJ) against r²SCAN+rVV10": {"on_each_member's_sign": {"agree": 14, "disagree": 0}, "on_each_pair's_order": {"agree": 84, "disagree": 6, "too_close_to_tell": 1}, "mean_difference": 0.282, "mean_absolute_difference_as_percent_of_the_mean_size": 9.0, "mean_absolute_difference_in_changes_between_members_as_percent_of_their_mean_size": 21.5}, "RPBE against r²SCAN+rVV10": {"on_each_member's_sign": {"agree": 13, "disagree": 0}, "on_each_pair's_order": {"agree": 76, "disagree": 1, "too_close_to_tell": 1}, "mean_difference": 0.272, "mean_absolute_difference_as_percent_of_the_mean_size": 7.1, "mean_absolute_difference_in_changes_between_members_as_percent_of_their_mean_size": 9.8}}}]}